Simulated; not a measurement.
{"formula": "Bi3InMo2O12", "space_group": "C2/c", "property": "point defect", "of": {"defect": "Sn on In's site"}, "method": {"name": "r²SCAN supercell at one k-point, searched from several starting structures in PBEsol, corrected for its size, and set against HSE06's band edges", "program": "VASP 6.6.1, with our DFT code for the band edges and the permittivity, and pydefect 0.10.1 for the correction"}, "notes": ["Charges from +1 to −1 were calculated, in a supercell of 72 atoms whose images lie 10.6 Å apart. There, at one mean-value k-point, away from Γ, VASP relaxed eleven defect structures with PBEsol, and then, with r²SCAN, the best at each charge that the defect held. A relaxation stops, often at its first step in the second functional, once it is predicted to gain under 4 meV more in the first or 8 meV in the second, and that gain is counted. One that runs out of steps may have up to 50 meV left. The size correction (after Kumagai and Oba) uses a static permittivity of 21 to 27 by axis.", "Only the nearest neighbours are listed, so longer bonds may be left out. In such a compound of Bi and Mo, HSE06's gap may be too wide as well as too narrow, and the levels' depths err with it. The edges' error also passes into the formation energies of charged states, and of those with a shallow or localised carrier.", "The remaining notes are on the crystal's structure and ground state.", "With spin–orbit coupling a gap in r²SCAN is usually too narrow, so it needn't be nearer the real one than the gap without."], "caution": "The crystal's structure or ground state is in some doubt; see the notes after the results.", "values": {"host_band_gap_eV": 3.96, "stable_charges": [1, 0], "further_charges_may_be_stable": true, "transition_levels": [{"charges": "+1/0", "above_valence_band_eV": 3.18, "below_conduction_band_eV": 0.78, "kind": "electron localised at the defect"}], "formation_energy_with_fermi_level_at_valence_band_top_eV": {"+1": -2.48, "0": 0.69, "-1": 4.78}, "formation_energy_with_fermi_level_in_mid_gap_eV": -0.51, "growth_for_these_energies": {"favours_the_defect": "most", "chemical_potentials_from_elements_at_0_K_eV": {"Sn": -1.36, "In": -1.82}, "in_equilibrium_with": ["solid Bi₂MoO₆ from the Materials Project", "solid MoO₂ from the Materials Project", "solid SnO₂ from the Materials Project"]}, "unpaired_electrons": {"+1": 0, "0": 1}, "capture_of_a_carrier": {"charge_before": 0, "captures": "hole", "zero_phonon_line_eV": 3.18, "relaxation_energy_eV": 0.88, "mean_phonon_energy_meV": 72, "huang_rhys_factor": 12.2, "classical_barrier_to_nonradiative_capture_eV": 1.5, "emission_peak_if_radiative_eV": 2.3, "emission_width_at_300_K_eV": 0.63}}, "structure": {"cell": {"a": 17.058, "b": 11.62, "c": 5.37, "beta": 104.87}, "sites": [["Bi", "4e", 0, 0.1601, 0.25], ["Bi", "8f", 0.1563, 0.3822, 0.4352], ["In", "4e", 0, 0.5937, 0.25], ["Mo", "8f", 0.1683, 0.1276, 0.9274], ["O", "8f", 0.0516, 0.2921, 0.5255], ["O", "8f", 0.0854, 0.477, 0.0869], ["O", "8f", 0.0957, 0.0428, 0.7197], ["O", "8f", 0.1159, 0.2146, 0.118], ["O", "8f", 0.2163, 0.2126, 0.7381], ["O", "8f", 0.2466, 0.045, 0.1326]], "relaxed_in": "r²SCAN", "starting_structure": "a guess, made by putting other elements into another crystal's structure, and relaxing or resizing it with learned potentials"}, "ground_state": {"method": "r²SCAN", "program": "our DFT code", "energy_above_hull_meV_per_atom": 0, "magnetic_order": "none"}, "notes_on_the_results": {"notes": ["Aligned by the mean electrostatic potential, HSE06's valence-band top lies 0.49 eV below r²SCAN's, and its conduction-band bottom 0.29 eV above r²SCAN's, whose gap is 3.18 eV with the supercell's settings. These values leave out spin–orbit coupling, which narrows the ground state's gap by 0.15 eV. Unless it is said below, a deep level stays put while those edges move, so its depth changes by that edge's shift.", "At the level (+1/0) the electron is localised on a single Mo (one with 4 O neighbours). Its energy is taken from the orbital that it fills, in the distorted cell with that orbital empty, since r²SCAN would spread it out, and moves with the conduction-band bottom from r²SCAN to HSE06. It isn't known whether the defect can turn negative, since no starting structure put a second electron into the first one's distortion.", "At a charge of +1, it has 6 O at 2.07 to 2.21 Å, where In had 6 O at 2.13 to 2.32 Å. At a charge of 0 the defect has the localised electron. 65% of its orbital is on one Mo, with 8% on one O nearby. The Mo's 4 bonds to O, of 1.74 to 1.84 Å, lengthen by between 0.04 and 0.09 Å.", "At a charge of 0 the defect can capture a hole from the valence-band top, which frees 3.18 eV. The atoms then move, by 3.2 amu^½ Å in mass-weighted distance, and give 0.88 eV to phonons, so the emission peaks at 2.30 eV. Of that relaxation, 0.24 eV is the correction for the cell's size, mostly for the ions' polarisation beyond it. The motion and its forces are only those within the cell. By the forces that set off that motion, the phonons' mean energy is 72 meV, and so the Huang–Rhys factor is 12. That makes the band 0.59 eV wide at half its height in the cold, and 0.63 eV at 300 K. The two states' parabolas cross 1.5 eV up, which is the classical barrier to capture without light. Any error in HSE06's gap passes into these energies. Stiff modes rule the phonons' mean energy, so the Huang–Rhys factor is a lower bound. The hole is taken from its band's edge, though by this method it first traps itself in this crystal, by 0.35 eV, which would lower the zero-phonon line by as much. In our tests in GaN, this method's emission peaks were 0.15 to 0.9 eV too low.", "By this method an electron also traps itself in the perfect crystal, by 0.58 eV, so no more than the rest of its depth binds it to the defect.", "O₂ is taken as no richer than at 1000 K and 1 bar, and all else is at 0 K. With the Fermi level less than 2.48 eV above the valence-band top its energy is below zero, so it would form until it had pushed the Fermi level back.", "The remaining notes are on the crystal's structure and ground state.", "The ground state's band edges weren't searched for again with spin–orbit coupling, so its gap with that may be too wide.", "Without spin–orbit coupling, a wide gap in r²SCAN of an oxide of Bi is typically within about 10% of the measured edge of absorption."], "on_the_method": {"known_error": "Twenty donors' levels were 0.15 eV from measured ones on average, but the seven deeper than 0.1 eV were 0.4 off and the worst 1.4; formation energies were 0.5 eV off for Schottky and Frenkel pairs, nearly all in halides, and a like calculation of neutral oxygen vacancies was 0.8 eV off."}}, "run_times": {"this_property": ["Our DFT code, r²SCAN single point (36 atoms, 24 k-points): 15 s on 4 vCPUs (AMD EPYC).", "Our DFT code, r²SCAN single point (36 atoms, 105 k-points): 13 s on 16 vCPUs (AMD EPYC).", "Our DFT code, HSE06 single point with band energies (36 atoms, 12 k-points, bands at 4 k-points): 4.5 min on 16 vCPUs (Intel Xeon).", "Our DFT code, r²SCAN single point with band energies (36 atoms, 45 k-points, bands at 4 k-points): 21 s on 16 vCPUs (Intel Xeon).", "Our DFT code, r²SCAN DFPT Γ-point phonons, permittivity and Born charges with their ground state (36 atoms, 24 k-points, further k-points of its own for the field's response): 4.0 min on 16 vCPUs (Intel Xeon).", "pydefect, finite-size charge corrections, 14 runs: 2 to 3 s each on 4 vCPUs, summing to 31 s.", "Its runs, timed or not, include those on the perfect crystal, and any on an element, but not those behind its hull of competing phases."]}}